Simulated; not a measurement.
{"material": "amorphous SiO₂/largely crystalline HfO₂ with an oxide layer of 75% Na and 25% Tb", "family": "dipole layers between amorphous silica and largely crystalline hafnia", "design": {"dopant": "Na", "codopant": "Tb", "share": 25}, "added_cations_1e14_per_cm2": {"Na": 5.44, "Tb": 1.81}, "method": "Learned potentials made this structure. NEP89 quenched the two films, and PET-MAD relaxed them, and then, with every mass set to 25 u, melted the middle of the stack at 5000 K, held it at 3200 K for 4.5 ps, cooled it to 1400 K in 9 ps and then to 100 K, and relaxed it. r²SCAN in our DFT code at 500 eV (PAW, Γ point, dipole correction) then relaxed it for up to 12 steps, towards 0.12 eV/Å. Atoms tagged 0 stayed where the potentials put them, and those tagged 2 moved as one body. The undoped stacks' and crystalline oxides' values were calculated beforehand in our DFT code, with the same PAW files. A threshold shift is the vacuum step of a blank, which is the same stack with a layer of HfO₂, less this stack's. The learned potential is poor for open 4f shells, so it melted Y in place of Tb, and only the DFT relaxation tells the two apart. There Tb is trivalent, with its 4f electrons held in the core, so their levels are left out of the gap.", "check_against_measurements": "This method missed its check: for six elements, differences between mean shifts were 0.32 V off, where 0.25 was allowed and predicting no change gives 0.44. That supports a large change's direction, and not its size. The other quantities are unchecked. No measured shift was compared for Na. No measured shift was compared for Tb.", "limits": "There is no silicon channel, gate metal or fixed charge, and the layer was put at the interface by hand. The potentials have no explicit long-range electrostatics. PET-MAD's energies favour large dipoles more than r²SCAN's do, so it probably exaggerates differences between layers. The slab's free faces can set its gap. The melt's height is fixed by an assumed volume for each oxide, which the added thickness mostly repeats.", "note": "This is one small glass. Its step scatters from glass to glass by 0.6 to 1.2 V, depending on the layer, so only the mean of many is a prediction. A state's shares are as our DFT code divides it among the atoms, and another division would give other shares.", "caution": "Some of these results are doubtful; see the notes after them.", "zero_of_the_shifts": "The blank only adds HfO₂ to HfO₂, which should shift nothing, yet its vacuum step lies 0.26 ± 0.05 V from that of the stack with no layer, for an unknown cause. So the zero of these shifts is unsure by about that much, and those from the blank were mostly more negative than the measured ones.", "threshold_shift_of_all_cells_V": {"mean": -1.317, "standard_error": 0.083, "cells": 126, "mean_from_the_stack_with_no_layer": -1.059}, "r2SCAN": {"vacuum_step_hafnia_less_silica_eV": 0.583, "slab_gap_eV": 3.289, "highest_filled_state_shares": {"Si": 0.0, "O": 0.95, "Hf": 0.05, "Na": 0.0, "Tb": 0.0}, "lowest_empty_state_shares": {"Si": 0.19, "O": 0.69, "Hf": 0.06, "Na": 0.05, "Tb": 0.02}, "threshold_shift_V": -1.743, "largest_force_left_eV_per_angstrom": 0.107, "dopants": {"Na": {"effective_coordination_number": 4.14, "oxygen_bond_angstrom": 2.336, "share_of_its_oxygens_on_Si": 0.35, "share_of_its_oxygens_on_Hf": 0.81}, "Tb": {"effective_coordination_number": 5.32, "oxygen_bond_angstrom": 2.284, "share_of_its_oxygens_on_Si": 0.5, "share_of_its_oxygens_on_Hf": 0.6}}, "Si_O_Si_bridges": 43, "oxygens_on_one_Si": 10, "O_O_bonds": 0}, "structure_from_the_learned_potentials": {"cell_angstrom": [10.5, 10.5, 29.0], "elements": "Si Si O O Si O Si O Si Si O O O O O O Si O O Si O O Si O O O O O Si O O O O Si O O Si Si O O Si O Si Si O O Si Si O O O O O O Si O O O O O O O Si O O Si O Si Si O O Si O O O O O O Hf O Hf O O O Hf O O O O O O O Hf O O Hf O O O Hf O Hf Hf Hf Hf O Hf O Hf Hf O Hf O O O O O Hf O O Hf Hf O O Hf Hf O O O O O O O O O Hf Hf O O O Hf O Hf Hf O O Na O Tb Na Na O Na O Na Tb Na O", "tags": "01010000111000011101111001001111111001100001110001010110001110011110111022211112211121111122122211112122122121122121211221212111121112221121111211111111111111", "positions_angstrom": [[4.026, 0.804, 6.25], [7.952, 2.414, 12.406], [7.85, 9.579, 5.404], [8.468, 7.679, 12.896], [6.425, 9.243, 6.161], [7.815, 1.216, 8.618], [9.622, 6.257, 6.079], [5.628, 2.714, 8.897], [1.977, 8.278, 16.415], [2.464, 2.733, 10.781], [10.374, 5.667, 11.656], [0.784, 2.546, 5.559], [5.471, 4.987, 5.61], [0.204, 5.222, 5.378], [9.85, 6.064, 7.698], [5.572, 7.92, 9.395], [6.535, 1.562, 9.64], [1.823, 9.89, 9.581], [6.724, 6.075, 7.671], [6.416, 6.509, 9.238], [10.042, 4.27, 9.518], [3.594, 3.82, 10.346], [10.218, 4.16, 11.11], [9.876, 7.841, 5.732], [8.093, 5.905, 5.569], [2.253, 9.873, 16.123], [2.8, 4.302, 5.498], [1.184, 4.244, 7.571], [7.243, 7.242, 11.981], [5.653, 0.18, 9.979], [1.486, 6.042, 9.593], [2.146, 1.952, 9.423], [9.013, 3.521, 11.913], [4.71, 4.021, 9.17], [5.512, 5.27, 9.795], [3.598, 0.368, 7.783], [8.024, 10.09, 8.527], [1.167, 6.493, 11.158], [3.053, 7.761, 17.499], [4.524, 2.376, 6.094], [1.084, 0.961, 5.862], [5.212, 10.276, 5.777], [9.383, 9.387, 5.974], [10.215, 0.324, 13.153], [6.268, 8.652, 11.778], [3.14, 1.812, 11.906], [1.238, 4.073, 5.96], [2.177, 0.593, 8.572], [4.113, 4.438, 7.751], [1.221, 1.037, 13.559], [6.049, 7.687, 5.763], [2.299, 6.21, 12.267], [2.629, 0.649, 5.381], [7.882, 9.407, 9.967], [6.254, 9.165, 10.235], [6.734, 9.429, 7.764], [9.28, 9.691, 7.579], [1.032, 0.646, 7.45], [7.072, 2.013, 11.088], [1.133, 3.386, 11.415], [0.789, 8.025, 11.063], [10.432, 10.447, 5.28], [4.257, 4.004, 6.193], [8.146, 0.402, 17.049], [6.26, 6.126, 12.594], [1.306, 9.519, 11.057], [0.038, 10.361, 11.624], [0.467, 5.274, 8.592], [2.728, 0.636, 12.946], [7.563, 6.712, 10.394], [2.526, 9.758, 12.1], [6.55, 6.152, 6.076], [5.467, 9.795, 22.908], [7.932, 8.376, 21.565], [2.917, 9.919, 23.021], [1.31, 6.561, 19.257], [1.448, 3.188, 19.362], [0.184, 1.123, 21.008], [10.044, 4.375, 15.888], [10.44, 9.947, 23.064], [9.768, 1.372, 22.711], [10.077, 9.928, 14.496], [0.226, 8.134, 21.034], [8.33, 7.888, 17.32], [9.535, 4.71, 22.578], [2.481, 7.517, 15.022], [0.436, 7.912, 16.761], [2.227, 9.881, 19.387], [1.805, 4.741, 16.211], [0.038, 4.787, 20.883], [3.028, 6.576, 22.949], [7.956, 4.524, 21.394], [4.234, 0.522, 16.041], [0.532, 3.035, 22.857], [8.401, 6.402, 23.039], [6.688, 9.98, 21.338], [3.666, 4.636, 14.244], [10.493, 5.854, 14.579], [5.41, 5.099, 20.943], [6.866, 6.244, 17.226], [5.496, 1.32, 21.102], [3.798, 8.806, 19.045], [4.172, 8.258, 22.459], [1.861, 3.031, 21.332], [6.772, 9.481, 17.517], [2.684, 8.286, 21.045], [1.573, 9.982, 21.414], [7.158, 4.739, 18.481], [4.223, 1.072, 22.712], [9.091, 0.762, 18.771], [10.172, 4.838, 17.858], [9.594, 8.051, 22.616], [0.341, 6.462, 22.92], [8.606, 6.555, 19.755], [2.762, 4.824, 21.104], [10.205, 2.543, 15.272], [5.749, 1.762, 23.72], [1.776, 4.809, 18.377], [5.846, 9.851, 15.682], [8.619, 2.982, 23.42], [6.898, 6.35, 21.521], [8.867, 4.448, 19.426], [8.007, 0.892, 21.99], [8.82, 1.144, 12.971], [4.291, 4.959, 22.613], [3.854, 3.798, 16.172], [8.123, 4.59, 15.858], [5.19, 8.484, 20.649], [5.725, 7.716, 17.941], [3.448, 3.036, 22.782], [4.66, 10.286, 17.96], [0.243, 1.155, 17.681], [3.637, 4.169, 18.094], [5.52, 6.788, 22.895], [2.702, 1.168, 21.19], [1.655, 6.486, 21.35], [2.028, 5.79, 14.275], [8.56, 2.52, 19.523], [5.98, 4.315, 23.399], [9.829, 9.499, 19.19], [0.833, 0.994, 15.889], [3.892, 0.437, 13.999], [9.976, 7.678, 18.774], [6.809, 2.829, 22.48], [2.592, 1.957, 16.186], [7.189, 10.21, 19.352], [6.115, 10.297, 13.408], [5.174, 2.274, 16.109], [9.124, 7.775, 14.984], [5.474, 3.434, 19.286], [4.327, 5.401, 11.855], [5.331, 5.248, 16.225], [7.545, 2.101, 15.731], [6.998, 2.918, 13.564], [4.8, 7.641, 15.573], [6.504, 4.95, 14.37], [2.391, 1.375, 18.645], [7.113, 6.931, 15.269]]}, "structure_after_r2SCAN": {"cell_angstrom": [10.5, 10.5, 29.0], "elements": "Si Si O O Si O Si O Si Si O O O O O O Si O O Si O O Si O O O O O Si O O O O Si O O Si Si O O Si O Si Si O O Si Si O O O O O O Si O O O O O O O Si O O Si O Si Si O O Si O O O O O O Hf O Hf O O O Hf O O O O O O O Hf O O Hf O O O Hf O Hf Hf Hf Hf O Hf O Hf Hf O Hf O O O O O Hf O O Hf Hf O O Hf Hf O O O O O O O O O Hf Hf O O O Hf O Hf Hf O O Na O Tb Na Na O Na O Na Tb Na O", "tags": "01010000111000011101111001001111111001100001110001010110001110011110111022211112211121111122122211112122122121122121211221212111121112221121111211111111111111", "positions_angstrom": [[4.026, 0.804, 6.25], [7.987, 2.427, 12.406], [7.85, 9.579, 5.404], [8.547, 7.711, 12.85], [6.425, 9.243, 6.161], [7.815, 1.216, 8.618], [9.622, 6.257, 6.079], [5.628, 2.714, 8.897], [2.038, 8.327, 16.396], [2.492, 2.737, 10.767], [10.405, 5.673, 11.639], [0.784, 2.546, 5.559], [5.471, 4.987, 5.61], [0.204, 5.222, 5.378], [9.85, 6.064, 7.698], [5.59, 7.923, 9.407], [6.548, 1.574, 9.653], [1.845, 9.885, 9.574], [6.724, 6.075, 7.671], [6.441, 6.517, 9.245], [10.057, 4.266, 9.514], [3.603, 3.843, 10.336], [10.25, 4.163, 11.107], [9.876, 7.841, 5.732], [8.093, 5.905, 5.569], [2.297, 9.924, 16.115], [2.8, 4.302, 5.498], [1.184, 4.244, 7.571], [7.317, 7.254, 11.962], [5.682, 0.185, 9.992], [1.489, 6.057, 9.573], [2.164, 1.963, 9.402], [9.043, 3.529, 11.896], [4.726, 4.032, 9.172], [5.539, 5.274, 9.792], [3.598, 0.368, 7.783], [8.024, 10.09, 8.527], [1.202, 6.498, 11.153], [3.125, 7.806, 17.467], [4.524, 2.376, 6.094], [1.084, 0.961, 5.862], [5.212, 10.276, 5.777], [9.383, 9.387, 5.974], [10.277, 0.364, 13.139], [6.312, 8.651, 11.782], [3.193, 1.812, 11.869], [1.238, 4.073, 5.96], [2.177, 0.593, 8.572], [4.113, 4.438, 7.751], [1.283, 1.077, 13.531], [6.049, 7.687, 5.763], [2.343, 6.202, 12.241], [2.629, 0.649, 5.381], [7.9, 9.405, 9.959], [6.276, 9.168, 10.25], [6.734, 9.429, 7.764], [9.28, 9.691, 7.579], [1.032, 0.646, 7.45], [7.097, 2.042, 11.086], [1.162, 3.383, 11.4], [0.838, 8.036, 11.078], [10.432, 10.447, 5.28], [4.257, 4.004, 6.193], [8.186, 0.431, 17.028], [6.342, 6.13, 12.55], [1.355, 9.527, 11.066], [0.099, 10.394, 11.608], [0.467, 5.274, 8.592], [2.788, 0.654, 12.938], [7.616, 6.73, 10.359], [2.583, 9.771, 12.097], [6.55, 6.152, 6.076], [5.511, 9.814, 22.9], [7.977, 8.394, 21.557], [2.962, 9.937, 23.013], [1.38, 6.587, 19.238], [1.538, 3.212, 19.34], [0.231, 1.149, 20.998], [10.132, 4.427, 15.863], [10.484, 9.965, 23.056], [9.813, 1.391, 22.703], [10.138, 9.962, 14.47], [0.256, 8.14, 21.013], [8.407, 7.923, 17.298], [9.58, 4.728, 22.57], [2.538, 7.577, 14.995], [0.507, 7.943, 16.752], [2.269, 9.879, 19.364], [1.878, 4.771, 16.162], [0.089, 4.804, 20.871], [3.073, 6.595, 22.94], [8.001, 4.542, 21.386], [4.288, 0.562, 16.063], [0.577, 3.054, 22.849], [8.446, 6.42, 23.031], [6.733, 9.999, 21.33], [3.792, 4.736, 14.234], [10.579, 5.912, 14.553], [5.452, 5.118, 20.923], [6.966, 6.28, 17.227], [5.541, 1.338, 21.094], [3.841, 8.818, 19.047], [4.216, 8.277, 22.451], [1.906, 3.05, 21.324], [6.821, 9.512, 17.517], [2.729, 8.304, 21.037], [1.618, 10.0, 21.406], [7.234, 4.734, 18.443], [4.268, 1.091, 22.704], [9.132, 0.785, 18.756], [10.245, 4.828, 17.84], [9.638, 8.07, 22.608], [0.386, 6.48, 22.912], [8.647, 6.579, 19.708], [2.806, 4.842, 21.096], [10.272, 2.6, 15.233], [5.794, 1.781, 23.711], [1.834, 4.831, 18.366], [5.865, 9.867, 15.686], [8.664, 3.0, 23.412], [6.942, 6.369, 21.513], [8.924, 4.469, 19.421], [8.052, 0.91, 21.982], [8.874, 1.158, 12.931], [4.336, 4.978, 22.605], [3.926, 3.841, 16.158], [8.221, 4.697, 15.838], [5.239, 8.511, 20.64], [5.798, 7.737, 17.939], [3.492, 3.055, 22.774], [4.711, 10.316, 17.967], [0.278, 1.206, 17.658], [3.704, 4.239, 18.059], [5.565, 6.807, 22.887], [2.746, 1.186, 21.182], [1.7, 6.504, 21.342], [2.109, 5.839, 14.28], [8.628, 2.547, 19.513], [6.024, 4.333, 23.391], [9.911, 9.539, 19.159], [0.892, 1.052, 15.885], [3.942, 0.48, 14.001], [10.052, 7.716, 18.778], [6.853, 2.848, 22.472], [2.644, 2.011, 16.178], [7.257, 10.233, 19.339], [6.153, 10.223, 13.475], [5.237, 2.31, 16.112], [9.197, 7.803, 14.982], [5.512, 3.501, 19.272], [4.385, 5.405, 11.891], [5.421, 5.276, 16.25], [7.596, 2.185, 15.768], [7.058, 2.935, 13.576], [4.845, 7.653, 15.641], [6.541, 4.991, 14.372], [2.412, 1.374, 18.65], [7.153, 6.996, 15.246]]}, "notes_on_the_results": {"known_limit": "Where our DFT code holds a lanthanide's 4f shell in the core, it uses pslibrary's PAW files with an added f projector. That projector was set by agreement with VASP, so a repeat in VASP isn't wholly independent. "}, "run_times": ["melt and quench of 2 cells with the learned potential PET-MAD, 64 runs (158 atoms): 2,491 to 6,196 s each on 4 vCPUs (AMD EPYC, Intel Xeon).", "r²SCAN relaxation in our DFT code, 127 runs (158 atoms): 100 to 1,220 s each on 16 vCPUs (AMD EPYC, Intel Xeon).", "HSE06 single point in our DFT code, 4 runs (158 atoms): 748 to 918 s each on 16 vCPUs (Intel Xeon)."]}